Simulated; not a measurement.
{"formula": "ZrRu4Sn3", "space_group": "I4/mmm", "property": "orbital make-up of the electronic states", "method": {"name": "r²SCAN, with Löwdin's projections of the states", "program": "our DFT code", "known_error": "In our tests on 61 crystals, our DFT code and VASP agreed within 0.05 eV on a centre and 1 point on a share nine times in ten, but another choice of orbitals often changes a share by 10 to 60% of itself, and typically moves a centre by 0.1 eV, or by 0.3 for an early metal's d and 0.7 for a metal's p."}, "notes": ["Our DFT code projects the states on free atoms' orbitals, made orthogonal by Löwdin's method, and our own script averages over energy, so counts and shares are approximate.", "A shell's centre is the mean energy of the middle 80% of its filled states, over all its element's atoms, and its marks are the means around their 10% and 90% points. Its count includes its share of the bonds, so a formally empty shell has one too.", "Energies are from the Fermi level, and states are counted down to −12 eV, or −17 for Zr 4d, Sn 5s and Sn 5p. A shell may have gaps between its marks, so its centre is a mean and needn't be a level. Weight in a distant band can pull a mark far out, and the centre too.", "Densities of states are of both spins, and are converged to about 5%, except beside narrow peaks and in dips. Those at the Fermi level are averaged over about 0.1 eV, so beside a steep edge they take in its tail.", "The rest of the states lies in shells that aren't named, such as most elements' outer s, or in no orbital, as between the atoms. Most metals' empty p shells aren't projected on, so their neighbours' counts and shares take in part of that weight.", "These states are calculated without spin–orbit coupling, which would split Sn 5p."], "structure": {"cell": {"a": 4.538, "c": 12.838}, "sites": [["Zr", "2a", 0, 0, 0], ["Ru", "8g", 0, 0.5, 0.1272], ["Sn", "2b", 0, 0, 0.5], ["Sn", "4e", 0, 0, 0.2483]], "relaxed_in": "r²SCAN", "starting_structure": "a calculated one from the Alexandria database"}, "values": {"filled_shells": {"Zr 4d": {"electrons_per_atom": 2.9, "centre_eV": -3.48, "lower_mark_eV": -6.3, "upper_mark_eV": -1.6}, "Ru 4d": {"electrons_per_atom": 7.6, "centre_eV": -2.91, "lower_mark_eV": -5.3, "upper_mark_eV": -1.4}, "Sn 5s": {"electrons_per_atom": 1.2, "centre_eV": -9.23, "lower_mark_eV": -11.1, "upper_mark_eV": -5.3}, "Sn 5p": {"electrons_per_atom": 2.5, "centre_eV": -4.77, "lower_mark_eV": -7.9, "upper_mark_eV": -2.3}}, "states_at_the_fermi_level_per_eV_per_atom": 0.23, "mean_states_per_eV_per_atom_in_ranges_from_the_fermi_level": {"−1.5 to 0 eV": 0.36, "−0.3 to 0 eV": 0.12, "0 to 0.3 eV": 0.51, "0 to 1.5 eV": 0.69}, "shares_at_the_fermi_level_percent": {"Ru 4d": 76, "Sn 5p": 8, "Zr 4d": 6, "Sn 5s": 5, "the rest": 4}, "states_at_the_fermi_level_per_eV_per_atom_of_its_element": {"Zr 4d": 0.11, "Ru 4d": 0.35, "Sn 5s": 0.033, "Sn 5p": 0.05}}, "ground_state": {"method": "r²SCAN", "program": "our DFT code", "energy_above_hull_meV_per_atom": 34, "magnetic_order": "none"}, "notes_on_the_results": {"notes": ["Within 1.5 eV of the Fermi level the density of states, per eV and atom and averaged over about 0.1 eV, is highest (1.47) at +0.45 eV. It stays above half of that from +0.23 to +0.68 eV. Within 1.5 eV of the Fermi level it is lowest (0.11) at −0.15 eV."]}, "run_times": {"this_property": ["Our DFT code, r²SCAN single point with density of states (8 atoms, 8×8×8 k-mesh, 15×15×15 k-mesh for the density of states): 18 s on 16 vCPUs (AMD EPYC)."]}}